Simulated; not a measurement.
{"formula": "InGaF4", "space_group": "C2/c", "property": "effective masses", "method": {"name": "r²SCAN without spin–orbit coupling or phonons, as the bare bands' conductivity masses, averaged over each edge's carriers at 300 K", "program": "The DFT code and BoltzTraP2 26.3.1", "known_error": "In our tests against HSE06 with spin–orbit coupling, r²SCAN's mean masses were 8% off for the electrons of 12 semiconductors and 13% off for the holes of nine, which were mostly too light."}, "notes": ["A carrier's mass is the harmonic mean over directions.", "The distance to the next band is the least at one k-point, among the states within 0.1 eV of the edge.", "Coordinates of k are in the reciprocal axes of the conventional cell.", "The remaining notes are on the crystal's structure and ground state.", "The gap of a halide in r²SCAN is typically 25 to 35% too narrow, by our tests."], "structure": {"cell": {"a": 13.333, "b": 5.036, "c": 5.349, "beta": 108.03}, "sites": [["In", "4e", 0, 0.2327, 0.25], ["Ga", "4c", 0.25, 0.25, 0], ["F", "8f", 0.1131, 0.3744, 0.9171], ["F", "8f", 0.2107, 0.0458, 0.6795]], "relaxed_in": "r²SCAN", "starting_structure": "a calculated one from the Open Quantum Materials Database"}, "values": {"electron_mass_mₑ": 0.54, "electron_masses_by_direction_mₑ": {"at 4° from the normal to the bc plane": 0.5, "along b": 0.55, "at 4° from c": 0.58}, "electron_density_of_states_mass_mₑ": 0.54, "effective_density_of_conduction_states_at_300_K_per_cm3": 9.8e+18, "conduction_bottom_at": "zone-boundary point k = (1, 0, 0)", "distance_to_the_next_conduction_band_eV": 0.9, "hole_mass_mₑ": 1.0, "hole_masses_by_direction_mₑ": {"at 2° from c": 0.51, "along b": 1.2, "at 2° from the normal to the bc plane": 9.5}, "hole_density_of_states_mass_mₑ": 1.6, "effective_density_of_valence_states_at_300_K_per_cm3": 5.2e+19, "valence_top_at": "zone-boundary point k = (1, 0, 0)", "distance_to_the_next_valence_band_eV": 2.1}, "ground_state": {"method": "r²SCAN", "program": "dft", "energy_above_hull_meV_per_atom": 0, "magnetic_order": "none"}, "run_times": {"this_property": ["r²SCAN single point with band energies (12 atoms, 60 k-points, bands at 94 k-points): 16 s on 4 vCPUs (AMD EPYC).", "r²SCAN single point with band energies, 4 runs (12 atoms, 60 k-points): from 11 s (bands at 290 k-points) to 14 s (bands at 320 k-points) on 16 vCPUs (AMD EPYC), summing to 48 s.", "BoltzTraP2, band interpolation and Boltzmann transport (12 atoms, 2 bands, 614 irreducible k-points): 4 s on 4 vCPUs (AMD EPYC).", "Together these used 14 vCPU-minutes."]}}